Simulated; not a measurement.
{"formula": "SrCaBiAmO6", "space_group": "P-1", "property": "electric field gradients and quadrupole couplings", "method": {"name": "r²SCAN", "program": "dft", "known_error": "In our tests on 74 crystals, none a known magnet or with a U, 83 quadrupole couplings lay typically 10% from the measured ones, but small ones can be far off, and in four salts with nearly degenerate d orbitals Fe's Mössbauer splittings were mostly 1.6 to 3 times too large."}, "notes": ["The gradients are for atoms at rest. Vzz is the tensor's principal value of largest size. A coupling is the size of eQVzz/h, for the isotope's tabulated quadrupole moment Q (Stone, IAEA, INDC(NDS)-0833, 2021, and for Bi arXiv:2503.19488). A site's number counts its element's sites in the structure's order. The gradients are calculated with harder PAW data than usual, which can change the gradients at elements other than Bi by about a tenth.", "Spin–orbit coupling is left out, which can move the gradients at and beside Bi and Am. In our tests it moved some heavy elements' by next to nothing, and Bi's in Bi₂Se₃ by over half.", "The gradients are those of the magnetic state, whose order, uneven filling of the orbitals or slight distortion can give a site a gradient or an asymmetry that the structure's symmetry forbids. Where it makes a site's atoms differ, the largest is given. An NQR line leaves out the hyperfine field of that order, which would split it.", "The remaining notes are on the crystal's structure and ground state.", "Nearly all the compounds of Am from which the hull is built are copies of like elements' compounds, so a missing competing phase is likelier than usual.", "A partly filled 5f shell has several states in r²SCAN, and a calculation can end in one that is up to 0.1 eV per atom above the lowest, with another gap and another ranking of the magnetic orders. In our tests against measurement, r²SCAN bound trivalent americium too weakly, by about 0.8 eV for each Am atom, and tetravalent by 0.4. So it can make americium divalent where it really isn't.", "The ground state's moments on americium are the spins alone, without the orbital moments that spin–orbit coupling brings. In trivalent americium, the usual kind, the orbital moment cancels the spin, so americium may really have no moment.", "r²SCAN puts the filled 5f levels of americium too high and the empty ones too low, so the real gap may be much wider than r²SCAN's, as it was by 1.5 to 2 eV in our tests of three dioxides.", "r²SCAN can choose the wrong magnetic order, or give one to a crystal that really has none."], "caution": "Some of these results are doubtful; see the notes after them.", "structure": {"cell": {"a": 5.87, "b": 6.089, "c": 8.449, "alpha": 90, "beta": 89.96, "gamma": 89.92}, "sites": [["Sr", "2i", 0.0107, 0.5548, 0.7526], ["Ca", "2i", 0.4855, 0.0497, 0.7478], ["Bi", "1a", 0, 0, 0], ["Bi", "1h", 0.5, 0.5, 0.5], ["Am", "1b", 0, 0, 0.5], ["Am", "1e", 0.5, 0.5, 0], ["O", "2i", 0.1294, 0.0412, 0.2614], ["O", "2i", 0.2008, 0.3161, 0.9536], ["O", "2i", 0.1846, 0.2896, 0.5618], ["O", "2i", 0.3209, 0.7966, 0.9285], ["O", "2i", 0.2952, 0.8146, 0.5657], ["O", "2i", 0.3955, 0.5699, 0.2392]], "relaxed_in": "r²SCAN", "starting_structure": "a guess, made by putting other elements into another crystal's structure, with its cell estimated from like compounds, by learned potentials and a fit to DFT's volumes"}, "values": {"sites": {"Sr": {"Vzz_1e21_V_per_m2": -4.54, "asymmetry": 0.38, "isotope": "87Sr", "quadrupole_coupling_size_MHz": 33.4, "highest_NQR_line_MHz": 5.51}, "Ca": {"Vzz_1e21_V_per_m2": -3.75, "asymmetry": 0.42, "isotope": "43Ca", "quadrupole_coupling_size_MHz": 3.7, "highest_NQR_line_MHz": 0.779}, "Bi1": {"Vzz_1e21_V_per_m2": 6.73, "asymmetry": 0.55, "Vzz_axis": "at 67° to its shortest bond (to O)", "isotope": "209Bi", "quadrupole_coupling_size_MHz": 68.7, "highest_NQR_line_MHz": 11.2}, "Bi2": {"Vzz_1e21_V_per_m2": -5.51, "asymmetry": 0.98, "isotope": "209Bi", "quadrupole_coupling_size_MHz": 56.3, "highest_NQR_line_MHz": 8.6}, "Am1": {"Vzz_1e21_V_per_m2": null}, "Am2": {"Vzz_1e21_V_per_m2": null}, "O1": {"Vzz_1e21_V_per_m2": 5.23, "asymmetry": 0.32, "isotope": "17O", "quadrupole_coupling_size_MHz": 3.24, "highest_NQR_line_MHz": 0.953}, "O2": {"Vzz_1e21_V_per_m2": 5.75, "asymmetry": 0.34, "isotope": "17O", "quadrupole_coupling_size_MHz": 3.56, "highest_NQR_line_MHz": 1.04}, "O3": {"Vzz_1e21_V_per_m2": 5.32, "asymmetry": 0.32, "isotope": "17O", "quadrupole_coupling_size_MHz": 3.29, "highest_NQR_line_MHz": 0.968}, "O4": {"Vzz_1e21_V_per_m2": 5.34, "asymmetry": 0.06, "isotope": "17O", "quadrupole_coupling_size_MHz": 3.31, "highest_NQR_line_MHz": 0.991}, "O5": {"Vzz_1e21_V_per_m2": 5.38, "asymmetry": 0.12, "isotope": "17O", "quadrupole_coupling_size_MHz": 3.33, "highest_NQR_line_MHz": 0.996}, "O6": {"Vzz_1e21_V_per_m2": 5.47, "asymmetry": 0.12, "isotope": "17O", "quadrupole_coupling_size_MHz": 3.39, "highest_NQR_line_MHz": 1.01}}}, "ground_state": {"method": "r²SCAN", "program": "dft", "energy_above_hull_meV_per_atom": 40, "magnetic_order": "antiferromagnetic"}, "notes_on_the_results": {"notes": ["In 10²¹ V/m², Vzz comes out as −9.77 (asymmetry 0.92) at Am1 and −9.71 (asymmetry 0.84) at Am2. That isn't given as a value, since the f shell may be partly filled, and this calculation can't be relied on for which of its orbitals are filled.", "By Löwdin's projections, Bi1's p orbital along the axis of Vzz holds 0.52 electrons, and the two across it 0.54 each on average; Bi2's p orbital along the axis of Vzz holds 0.54 electrons, and the two across it 0.53 each on average. These counts move charge from anions to cations, so they compare only between sites with like neighbours, and to about 0.03 electron. In our tests an imbalance of under 0.2 electron followed the gradient poorly.", "Where the asymmetry is near 1, Vzz's sign and axis say little.", "The remaining notes are on the crystal's structure and ground state.", "The ground state's band edges weren't searched for again with spin–orbit coupling, so its gap with that may be too wide."]}, "run_times": {"this_property": ["r²SCAN single point with electric field gradients (40 atoms, 72 k-points, spin-polarised, 800 eV cutoff): 5.7 min on 16 vCPUs (Intel Xeon).", "r²SCAN single point (40 atoms, 72 k-points, spin-polarised): 2.6 min on 16 vCPUs (Intel Xeon).", "Together these used 2.2 vCPU-hours."]}}